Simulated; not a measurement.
{"formula": "V6AlSb", "space_group": "Pm-3", "property": "magnetic ground state among collinear orders", "method": {"name": "r²SCAN", "program": "dft", "known_error": "On metals of V to Ni other than oxides and halides in our tests, it told rightly whether a magnet has a net moment or is an antiferromagnet in 82 of 96, made strong magnets' net moments 14% too large on average, and gave moments to 13 of 22 that have no magnetic order. Its competing phases and elements may have used any of our builds. Put on one zero, their energies agreed within 0.13 meV per atom in nine of ten, but about one magnetic run in fifty ended in another state."}, "notes": ["The moments are spins alone, and a site's is that within a sphere whose radius is about 0.4 of its atom's shortest bond.", "The values with spin–orbit coupling rest on a further run, with no atom moved and the spins started along c. All the others leave it out.", "Moments that are too large can reverse the polarisation's sign, as they do in iron.", "In our tests r²SCAN made most magnetic metals' net moments too large, a few by over half. A weak moment can be several times too large, and even a large one may not be real."], "caution": "Some of these results are doubtful; see the notes after them.", "structure": {"cell": {"a": 4.851}, "sites": [["V", "6f", 0.236, 0, 0.5], ["Al", "1a", 0, 0, 0], ["Sb", "1b", 0.5, 0.5, 0.5]], "relaxed_in": "r²SCAN", "starting_structure": "a calculated one from the Materials Project"}, "values": {"magnetic_order": "ferromagnetic", "kind_of_order_is_decided_in_this_method": true, "net_moment_μB_per_formula_unit": 1.75, "magnetisation_T": 0.18, "site_moments_μB": {"V": 0.21}, "spin_polarisation_at_fermi_level_percent": -61, "with_spin_orbit": {"sizes_of_spin_moments_μB": {"V": 0.2}, "net_spin_moment_μB_per_formula_unit": 1.65}, "without_it_on_the_same_k_points": {"sizes_of_spin_moments_μB": {"V": 0.2}, "net_spin_moment_μB_per_formula_unit": 1.65}, "list_of_orders": [{"order": "parallel spins", "energy_meV_per_magnetic_atom": 0}, {"order": "spins opposed in all of the V–V pairs at 2.29 Å (0.6 μB on only 1/3 of the V)", "energy_meV_per_magnetic_atom": 5.4}, {"order": "no moments", "energy_meV_per_magnetic_atom": 8.1}]}, "ground_state": {"method": "r²SCAN", "program": "dft", "energy_above_hull_meV_per_atom": 62}, "notes_on_the_results": {"notes": ["By their coarse meshes of k-points, the list's energies can be several meV off.", "The polarisation is averaged over about 0.1 eV, and is negative since it favours the minority spin.", "DFT often gives a metal weak moments that the real one lacks, so this one's may not be real.", "This is the lowest state found from eight collinear starts. The list's distances and energies, per V, are from rougher runs with fewer k-points, on the structure relaxed from parallel spins."]}}